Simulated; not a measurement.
{"formula": "InGeMoO6", "space_group": "P4_2nm", "property": "magnetic ordering temperature, exchange couplings and magnons", "method": {"name": "r²SCAN+U (U = 2.7 eV on Mo) fit to collinear orders' energies, with a classical Monte Carlo", "program": "The DFT code and UppASD 6.0.2", "known_error": "On oxides and fluorides with a U it was mostly too low, and came within a quarter of the measured ordering temperature for 7 of 9 in our first test but only 1 of 11 in a second, where it gave 0.1 to 2 times the measured one, and it was far too high for a ferromagnetic iodide."}, "notes": ["The couplings are from the energies of collinear orders, with the relaxed crystal held. 14 runs were made, in cells of up to 36 atoms. The k-meshes have 24 to 75 points.", "The magnons are from linear spin-wave theory without anisotropy.", "The Curie–Weiss temperature is much rougher than an ordering temperature, and can have the wrong sign where couplings compete.", "A coupling's neighbours are the number of such pairs that an atom of its first site has, on average.", "With the same couplings, quantum spins S would have mean-field and Curie–Weiss temperatures (S + 1)/S times as large as these classical ones.", "With a U the couplings and magnons may still be too strong. Classical spins order too low, which can hide that in the temperature.", "The remaining notes are on the crystal's structure and ground state.", "The gap in r²SCAN+U may be too narrow, but a U on Mo or W can also open a gap in a crystal that is really a metal.", "r²SCAN+U can choose the wrong magnetic order, or give one to a crystal that really has none.", "A U can give moments to a compound with one d electron that really has none, as it does the metal SrVO₃, and VO₂, whose ions really pair."], "values": {"neel_temperature_K": 18, "mean_field_temperature_K": 24, "curie_weiss_temperature_K": -23, "model_keeps_the_order": true, "magnon_bandwidth_meV": 13, "fastest_magnon_speed_km_per_s": 8.6, "slowest_magnon_speed_km_per_s": 4.2, "mean_spins_with_what_they_induce_μB": {"Mo": 1.0}, "chief_couplings": [{"pair": "Mo–Mo", "distance_Å": 4.61, "neighbours": 4, "spins": "parallel", "J_meV": 0.06}, {"pair": "Mo–Mo", "distance_Å": 5.69, "neighbours": 4, "spins": "opposed", "J_meV": -0.95}, {"pair": "Mo–Mo", "distance_Å": 5.69, "neighbours": 4, "spins": "opposed", "J_meV": -0.57}, {"pair": "Mo–Mo", "distance_Å": 6.52, "neighbours": 2, "spins": "parallel", "J_meV": -0.07}]}, "structure": {"cell": {"a": 4.61, "c": 9.335}, "sites": [["In", "2a", 0, 0, 0], ["Ge", "2a", 0, 0, 0.3349], ["Mo", "2a", 0, 0, 0.666], ["O", "4c", 0.1802, 0.1802, 0.4969], ["O", "4c", 0.2055, 0.2055, 0.1849], ["O", "4c", 0.213, 0.213, 0.8251]], "relaxed_in": "r²SCAN+U (U = 2.7 eV on Mo)", "starting_structure": "a calculated one from the Alexandria database"}, "ground_state": {"method": "r²SCAN+U", "program": "dft", "energy_above_hull_meV_per_atom": 43, "magnetic_order": "antiferromagnetic"}, "notes_on_the_results": {"notes": ["They are fitted to E = −Σ J e·e over pairs of unit vectors, so a positive J favours parallel spins. There are 5 couplings, out to 9.3 Å, which take in those of longer bonds. Of the couplings, 1 is too small to tell from none, and taken as none. The fit has no separate term for 4 bonds within that reach, the shortest at 6.52 Å, so their couplings are either missing or taken in by others. The fit misses the energies by 0.03 meV per spin, where those energies span 6.1 meV per spin.", "All of one atom's couplings add up to: Mo +6.17 meV. In such a sum each counts as positive where it favours this order. In the model, parallel spins lie 6.1 meV per spin above this order, with the structure held.", "In the model this order is stable against every small turn, so no spiral, canting or other order lies lower."]}, "run_times": {"this_property": ["r²SCAN+U single point, 9 runs (spin-polarised): from 21 s (18 atoms, 75 k-points) to 51 s (36 atoms, 24 k-points) on 4 vCPUs (AMD EPYC), summing to 5.8 min.", "r²SCAN+U single point, 5 runs (36 atoms, spin-polarised): from 9 s (24 k-points) to 21 s (32 k-points) on 16 vCPUs (AMD EPYC), summing to 79 s.", "UppASD, classical Heisenberg Monte Carlo temperature scan with the model's ground state and spin waves (2 spins and 14 couplings per cell, supercells of some thousands of spins): 17 s on 16 vCPUs (Intel Xeon).", "Together these used 49 vCPU-minutes."]}}